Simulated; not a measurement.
{"formula": "CdO", "space_group": "P6_3mc", "property": "lattice thermal conductivity", "of": {"temperature_K": 600}, "method": {"name": "the phonons' Boltzmann equation with three-phonon, four-phonon and isotope scattering, and wave-like tunnelling between branches, on forces from r²SCAN", "program": "The DFT code, phono3py 4.13 and FourPhonon 1.3, with our own scripts for the force constants", "known_error": "In our tests near 300 K, some in PBEsol, crystals that were too anharmonic for this method or had imaginary modes came out at 0.3 to 4 times the measured value."}, "notes": ["An element's sites are numbered in the order in which the structure lists them.", "Wavevectors q are in the reciprocal axes of the conventional cell.", "The remaining notes are on the crystal's structure and ground state.", "The gap of an oxide of Zn, Cd, In or tetravalent Sn in r²SCAN is often half the real one."], "caution": "Some of these results are doubtful; see the notes after them.", "values": {"conductivity_W_per_m_K": null}, "structure": {"cell": {"a": 3.608, "c": 11.568}, "sites": [["Cd", "2a", 0, 0, 0], ["Cd", "2b", "1/3", "2/3", 0.2503], ["O", "2a", 0, 0, 0.1909], ["O", "2b", "1/3", "2/3", 0.4404]], "relaxed_in": "r²SCAN", "starting_structure": "a calculated one from the Alexandria database"}, "ground_state": {"method": "r²SCAN", "program": "dft", "energy_above_hull_meV_per_atom": 87, "magnetic_order": "none"}, "notes_on_the_results": {"notes": ["The conductivity isn't settled, since in displacements as large as thermal motion's at 600 K the cubic forces are 35.9% of the harmonic ones, and we trust force constants of the lattice at rest only up to 30%. Its phonons' widths are on average 3.4% of their frequencies. The fitted force constants give no imaginary phonon.", "The solution itself came to 4.16 W/(m K), as a mean over directions. That and the figures below may be far off, and count as no values. In our tests, crystals that were too anharmonic mostly came out at 0.4 to 0.9 times their measured conductivities, but CuI at 4 times. The force constants were fitted to the forces in 108 randomly displaced supercells, without the long-range forces of Born charges, for which the crystal's gap in r²SCAN is too narrow.", "By direction, the solution came to 4.24 W/(m K) in the plane of a and b, and 4.00 along c.", "The heat capacity is 2.43 MJ/(m³ K). In displacements as large as classical thermal motion's, the cubic forces are 36% of the harmonic ones. The strongest bonds set that figure, which says little of a loosely held atom. Over all the modes, most of which carry little heat, the phonons' widths are on average 3.4% of their frequencies, and would be 1.9% without four-phonon scattering. Four-phonon collisions make 31% of the scattering of those that carry the heat.", "Half of the heat is carried by phonons below 60 cm⁻¹, and nine tenths below 148, in a spectrum that reaches 476 and whose widest gap runs from 181 to 329. Half is carried by free paths of over 9.3 nm, in modes that hold 5.8% of the heat capacity. Half is carried by phonons that are faster than 1.7 km/s, and half by those that live longer than 5.0 ps. These medians follow whichever modes still carry the heat, so more scattering can raise them.", "By frequency, in steps of 20 cm⁻¹ from zero, the shares of the heat are 6, 21, 24, 19, 13, 3, 3, 4 and 3%, with 4% above 180. By branch, counted from the lowest at each wavevector, the first 6 carry 9, 13, 14, 12, 8 and 4%, and the other 18 together 39%.", "These are the 8 modes with the largest shares of the heat on this mesh of 1,445 wavevectors, each with its number of equivalent wavevectors, its frequency, speed and lifetime, and their joint share: branch 3 at q = (1/17, 0, 0), ×6, 28 cm⁻¹, 4.3 km/s, 31 ps, 3.6%; branch 4 at q = (1/17, 0, 1/5), ×12, 36 cm⁻¹, 3.8 km/s, 15 ps, 2.4%; branch 3 at q = (0, 0, 1/5), ×2, 24 cm⁻¹, 4.3 km/s, 52 ps, 2.0%; branch 2 at q = (1/17, 0, 1/5), ×12, 13 cm⁻¹, 1.7 km/s, 36 ps, 1.2%; branch 7 at q = (1/17, 1/17, 1/5), ×12, 55 cm⁻¹, 4.0 km/s, 7.8 ps, 1.1%; branch 2 at q = (1/17, 0, 2/5), ×12, 23 cm⁻¹, 2.1 km/s, 27 ps, 1.0%; branch 8 at q = (2/17, 1/17, 1/5), ×24, 77 cm⁻¹, 3.7 km/s, 4.1 ps, 0.9%; branch 4 at q = (2/17, 1/17, 2/5), ×24, 43 cm⁻¹, 2.1 km/s, 11 ps, 0.8%. The modes nearest Γ also stand for the longer waves that the mesh misses, so their shares, and those of the lowest frequencies, depend on the mesh. The four-phonon rates are sampled at random, so the lifetime and share of a mode that is scattered mostly that way can be far off.", "It would be 55% higher without four-phonon scattering, 1% higher with one isotope of each element, and 6% lower by relaxation times, which treat every collision as resisting the flow. Tunnelling between modes gives 6% of it, or 0.23 W/(m K), which is left out of the shares of the heat above. Our own correction for the longest sound waves, which phono3py's mesh samples poorly, gives 5% of the conductivity. In grains of 100 nm, whose walls scatter every phonon, it is 3.55 W/(m K), or 85% as much. That includes 0.23 W/(m K) of tunnelling, which was calculated again with the walls' scattering added to the modes' widths. Of the heat in those grains, tunnelling aside, half is carried below 66 cm⁻¹ and nine tenths below 155, and the lowest three branches carry 32%. With tunnelling, the conductivity within such a grain is 3.66 W/(m K) along a, 3.66 along b and 3.34 along c. Tunnelling isn't calculated again for the mean values without four-phonon scattering and with one isotope of each element, but is held at 0.23 W/(m K).", "By the fitted force constants, the lowest optical mode at Γ is 36 cm⁻¹, moving the atoms mostly perpendicular to c, with 89% of its kinetic energy on Cd (53% on Cd2 and 36% on Cd1) and 11% on O; and the lowest mode of the waves that double the cell, at A, is 21 cm⁻¹, moving the atoms mostly perpendicular to c, with 88% of its kinetic energy on Cd (45% on Cd2 and 44% on Cd1) and 12% on O. Under 40 cm⁻¹ the fit can be off by tens of cm⁻¹, and can hide a weak instability. A mode can be low because its atoms are heavy, so these shares needn't show which atom is held most loosely.", "A separate calculation of its harmonic spectrum, by frozen waves, found no imaginary mode at its own wavevectors.", "The remaining notes are on the crystal's structure and ground state.", "The crystal lies 87 meV per atom above another structure of this formula, a measured one (COD 9006671) in space group Fm-3m."]}, "run_times": {"this_property": ["Drawing of randomly displaced supercells: 1 s on 4 vCPUs (AMD EPYC).", "r²SCAN single point, 112 runs: from 9 s (24 atoms, 32 k-points) to 57 s (40 atoms, 72 k-points) on 16 vCPUs (AMD EPYC), summing to 38 min.", "phono3py and FourPhonon, phonon Boltzmann transport with three-phonon scattering and randomly sampled four-phonon processes, after a fit of force constants to given forces (8 atoms, 1,445 three-phonon q-points): 3.1 min on 16 vCPUs (Intel Xeon).", "Together these used 11 vCPU-hours."]}}